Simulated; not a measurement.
{"material": "amorphous Ti₃₉Al₃₇Hf₂₄ oxide", "nominal_atomic_percent": {"Al": 13.14, "Hf": 8.53, "O": 64.48, "Ti": 13.85}, "how_its_cells_were_made": "The learned potential PET-MAD-S 1.6 cooled 6 melts of about 101 atoms (starting temperature 3800 to 4400 K) at 84 to 98 K/ps, with its pressure corrected to DFT's, to 45% of their starting temperature, and then to 300 K in a few ps. VASP, in r²SCAN+rVV10 without spin, then relaxed each glass's atoms and volume at 0 K. Springs kept the hot anions from pairing. So fast a quench leaves more disorder than a real glass has, and the composition may really crystallise or unmix.", "cell": "Number 4 of 6. One cell's values scatter about the glass's.", "atoms_in_the_cell": {"Al": 14, "Hf": 9, "O": 67, "Ti": 14}, "structure": {"method": "A learned potential's quench, last relaxed in r²SCAN+rVV10 by our DFT code.", "cubic_cell_side_angstrom": 10.594, "positions_angstrom": {"Al": [[5.09, 0.52, 9.31], [9.88, 2.62, 4.48], [2.93, 2.08, 6.95], [1.4, 4.95, 1.09], [3.37, 3.13, 9.97], [4.04, 8.59, 7.93], [6.99, 6.55, 3.22], [1.81, 10.21, 6.09], [0.28, 8.5, 0.84], [8.23, 8.62, 8.37], [5.27, 0.46, 6.18], [4.38, 5.2, 1.68], [6.42, 8.19, 5.87], [0.39, 2.62, 0.41]], "Hf": [[10.33, 5.67, 3.89], [2.08, 4.77, 6.95], [10.01, 9.37, 4.26], [5.89, 8.09, 0.3], [8.97, 5.96, 0.98], [6.2, 3.31, 3.82], [1.78, 0.23, 9.5], [8.72, 0.36, 6.6], [3.52, 8.49, 2.74]], "O": [[3.31, 7.3, 4.26], [4.67, 2.1, 6.83], [6.41, 6.66, 4.94], [0.03, 9.9, 10.27], [0.13, 9.53, 2.37], [2.7, 9.13, 9.2], [8.32, 10.5, 4.71], [9.27, 5.84, 9.49], [1.59, 9.26, 4.51], [4.48, 7.58, 9.46], [7.83, 8.29, 3.69], [8.26, 2.61, 3.63], [0.0, 1.75, 9.43], [4.24, 7.0, 1.3], [2.24, 2.09, 3.14], [7.7, 0.0, 2.1], [0.87, 7.42, 10.02], [4.89, 10.2, 7.77], [0.18, 4.65, 7.76], [6.99, 6.86, 1.44], [7.7, 8.95, 6.75], [6.43, 3.94, 5.74], [10.3, 4.22, 0.73], [2.04, 3.09, 5.78], [10.54, 10.08, 6.18], [3.55, 1.3, 9.76], [5.66, 9.59, 5.13], [7.99, 3.36, 8.15], [8.49, 10.4, 8.67], [1.64, 6.71, 7.3], [1.6, 5.49, 4.97], [8.0, 1.88, 0.07], [7.19, 7.51, 9.28], [4.67, 3.95, 0.35], [6.88, 1.25, 6.66], [5.84, 4.81, 8.11], [5.25, 7.49, 7.01], [2.87, 3.41, 8.26], [9.55, 2.19, 6.25], [7.36, 4.71, 10.56], [5.68, 1.22, 4.04], [9.47, 4.37, 5.21], [0.46, 3.7, 3.48], [3.14, 10.48, 2.76], [1.97, 3.34, 0.37], [8.17, 5.72, 7.13], [5.85, 2.16, 9.19], [9.99, 1.51, 1.45], [3.91, 5.21, 6.18], [9.26, 7.85, 0.81], [6.47, 2.64, 1.83], [2.5, 5.66, 10.4], [1.61, 0.94, 0.81], [5.72, 5.09, 2.89], [1.9, 0.75, 7.52], [9.82, 8.04, 8.02], [0.03, 1.01, 3.96], [0.39, 6.19, 2.02], [8.51, 5.61, 3.03], [5.47, 8.95, 2.42], [10.54, 7.45, 4.83], [4.17, 3.2, 3.99], [5.83, 9.98, 10.38], [2.79, 8.78, 6.6], [2.13, 8.41, 1.26], [2.77, 4.87, 2.39], [3.31, 0.63, 5.46]], "Ti": [[6.3, 2.93, 7.4], [3.81, 1.27, 3.79], [6.5, 3.16, 0.07], [5.55, 5.66, 6.42], [0.13, 6.68, 8.54], [1.15, 0.58, 2.5], [2.82, 7.41, 10.38], [1.92, 7.53, 5.4], [9.25, 4.04, 6.98], [6.82, 9.79, 3.52], [9.35, 0.65, 10.08], [8.18, 1.68, 2.0], [2.31, 3.83, 3.93], [7.54, 5.64, 8.78]]}}, "density": {"method": "The volume that VASP's r²SCAN+rVV10 gave after the learned potential's quench.", "known_error": "It was 4% from the measured density (root mean square) in 45 oxide glasses and dense films.", "g_per_cm3": 5.2}, "thermal_conductivity": {"method": "Calculated by the harmonic theory of Allen and Feldman, in r²SCAN+rVV10 without spin, by our plane-wave PAW DFT code. That relaxed the cell's atoms again at its volume, to 0.003 eV/Å, and found its force constants by perturbation theory, at 500 eV and Γ. They were interpolated to 4×4×4 wavevectors, with the long-ranged forces of the Born charges. A mode's diffusivity sums its couplings to the others by the heat flux, and we gave that sum's delta function a Gaussian's standard deviation of 1.3 meV, which is four spacings of the lower half of the modes. The modes have Bose–Einstein statistics, and the structure is frozen at every temperature. Anharmonicity, the long free paths of sound waves, any electrons' heat and a film's interfaces are left out.", "known_error": "It usually reads low, and it failed its check on films. For about 55 bulk oxide glasses at room temperature, it gave a median 0.8 of the measured value, and 0.65 to 1.1 for eight in ten. About a quarter of those were measured as diffusivities, which we multiplied by our own heat capacities. For 19 oxide and nitride films the median was 0.8 too, but that range was 0.5 to 1.6, and it predicted the changes between one laboratory's films no better than assuming none. In–Zn and In–Ga–Zn oxides read 0.45 to 0.75, and no oxide of Hf or Zr could be checked. Other temperatures are nearly unchecked, and the cold values can be much lower still, as Si₃N₄'s was at 100 K.", "at_300_k_w_per_m_k": 1.01, "along_x_y_and_z_at_300_k_w_per_m_k": [0.963, 1.09, 0.968], "by_temperature_w_per_m_k": {"100 K": 0.423, "150 K": 0.633, "200 K": 0.796, "250 K": 0.917, "300 K": 1.01, "400 K": 1.12, "500 K": 1.19, "600 K": 1.22}}, "dielectric_response": {"method": "Perturbation theory in r²SCAN+rVV10 by our DFT code, on a shifted 2×2×2 mesh, with the ions' part from the harmonic modes at Γ. One soft mode can dominate that part in a cell.", "known_error": "These weren't themselves checked against measurements. In 356 oxide cells both constants were a median 2% above those of a method in VASP, whose static constant erred by about 25% against measured oxides. That one was 1.6 to 1.8 times too high for five of nine films with much La or Zr, and only 0.4 to 0.6 of the four highest measured constants, those of Nb₂O₅, SrTa₂O₆, LaLuO₃ and a bismuth borate.", "electronic_dielectric_constant": 4.2, "static_dielectric_constant": 17.6, "mean_born_charges_e": {"Al": 3.13, "Hf": 4.99, "O": -2.29, "Ti": 4.63}}, "run_times": ["r²SCAN+rVV10 relaxation, perturbation theory with a field and Allen–Feldman sums in our DFT code (104 atoms): 614 s on 16 vCPUs (AMD EPYC)."]}